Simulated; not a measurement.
{"formula": "Cs2CaAg2(SCN)6·2H2O", "space_group": "P2_1/c", "property": "band gap", "method": {"name": "HSE06, without phonons or spin–orbit coupling, but for the values that name the coupling", "program": "dft", "known_error": "In our tests on crystals other than halides to which it gave 4 to 6 eV, HSE06 missed 14 measured band gaps by 0.4 eV on average, nearly always too narrow, and 28 edges of absorption by as much, either way."}, "notes": ["Coordinates of k are in the reciprocal axes of the conventional cell."], "values": {"band_gap_eV": 4.44, "gap_type": "indirect", "valence_top_at": "zone-boundary point k = (0.5, 0, 0)", "conduction_bottom_at": "Γ", "least_direct_gap_eV": 4.5, "least_direct_gap_at": "Γ", "band_gap_with_spin_orbit_eV": 4.44}, "structure": {"cell": {"a": 7.78, "b": 18.931, "c": 7.557, "beta": 94.67}, "sites": [["Cs", "4e", 0.2448, 0.1109, 0.4823], ["Ag", "4e", 0.2777, 0.7176, 0.9786], ["Ca", "2a", 0, 0, 0], ["C", "4e", 0.0017, 0.6778, 0.6393], ["C", "4e", 0.1884, 0.562, 0.12], ["C", "4e", 0.4706, 0.1523, 0.9625], ["O", "4e", 0.2941, 0.0153, 0.1059], ["N", "4e", 0.0359, 0.12, 0.9027], ["N", "4e", 0.0998, 0.5431, 0.2294], ["N", "4e", 0.4759, 0.1038, 0.8655], ["H", "4e", 0.3691, 0.5256, 0.6316], ["H", "4e", 0.3521, 0.0435, 0.0207], ["S", "4e", 0.0541, 0.7419, 0.2053], ["S", "4e", 0.3053, 0.5844, 0.9596], ["S", "4e", 0.4574, 0.2174, 0.1036]], "relaxed_in": "r²SCAN+rVV10", "starting_structure": "a measured one from the Crystallography Open Database"}, "ground_state": {"method": "r²SCAN+rVV10", "program": "dft", "energy_above_hull_meV_per_atom": 158, "band_gap_eV": 3.65, "magnetic_order": "none"}, "notes_on_the_results": {"notes": ["Spin–orbit coupling doesn't change the gap in r²SCAN on this structure, and so is taken not to change HSE06's."]}, "run_times": {"this_property": ["HSE06 single point with band energies (58 atoms, 6 k-points, bands at 6 k-points): 54 s on 32 vCPUs (AMD EPYC).", "r²SCAN single point, 2 runs (58 atoms): 10 s (8 k-points) and 28 s (36 k-points) on 16 vCPUs (AMD EPYC).", "r²SCAN single point with band energies, 2 runs (58 atoms, 8 k-points): 23 s (bands at 20 k-points) and 40 s (bands at 43 k-points) on 16 vCPUs.", "r²SCAN+SOC single point with band energies (58 atoms, 8 k-points, with a search for the band edges over many further k-points): 60 s on 16 vCPUs (AMD EPYC).", "Together these used 72 vCPU-minutes.", "Of these, the runs added for a study of the band edges with spin–orbit coupling (methods run: r²SCAN, r²SCAN+SOC) used 43 vCPU-minutes.", "A calculation may also rest on runs that weren't added for it."]}}